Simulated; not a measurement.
{"formula": "C18H24N2O10S2", "space_group": "P-1", "property": "electric field gradients and quadrupole couplings", "method": {"name": "r²SCAN+rVV10", "program": "dft", "known_error": "In our tests on 74 crystals, 83 quadrupole couplings of various elements lay typically 10% from the measured ones, and within 25% four times in five, though small ones can be far off."}, "notes": ["The gradients are for atoms at rest. Vzz is the tensor's principal value of largest size. A coupling is the size of eQVzz/h, for the isotope's tabulated quadrupole moment Q (Stone, IAEA, INDC(NDS)-0833, 2021). A site's number counts its element's sites in the structure's order.", "Our tests had no ²H, and no ¹⁴N in a molecule. Where water or a CH₃, NH₃ or NH₄ group turns, a measured coupling is an average, and can be far smaller.", "The remaining notes are on the crystal's structure and ground state.", "In a crystal of molecules, the gap in r²SCAN+rVV10 was typically 35 to 45% narrower than by G₀W₀ in our tests."], "caution": "Some of these results are doubtful; see the notes after them.", "structure": {"cell": {"a": 5.249, "b": 7.178, "c": 13.35, "alpha": 98.76, "beta": 90.47, "gamma": 97.82}, "sites": [["C", "2i", 0.0141, 0.4313, 0.2654], ["C", "2i", 0.0475, 0.5361, 0.5526], ["C", "2i", 0.0934, 0.1481, 0.8223], ["C", "2i", 0.1026, 0.4993, 0.3641], ["C", "2i", 0.1424, 0.0934, 0.633], ["C", "2i", 0.2319, 0.6697, 0.7519], ["C", "2i", 0.2714, 0.1673, 0.7345], ["C", "2i", 0.291, 0.6438, 0.5725], ["C", "2i", 0.3839, 0.709, 0.6708], ["H", "2i", 0, 0.0025, 0.8206], ["H", "2i", 0.0572, 0.7613, 0.1775], ["H", "2i", 0.1234, 0.2058, 0.9801], ["H", "2i", 0.1361, 0.4544, 0.202], ["H", "2i", 0.2095, 0.0563, 0.4901], ["H", "2i", 0.2926, 0.5805, 0.3755], ["H", "2i", 0.3411, 0.3429, 0.9235], ["H", "2i", 0.374, 0.1123, 0.9249], ["H", "2i", 0.3526, 0.3162, 0.7346], ["H", "2i", 0.4355, 0.0901, 0.7408], ["H", "2i", 0.4126, 0.6783, 0.5111], ["H", "2i", 0.4259, 0.21, 0.3157], ["O", "2i", 0.085, 0.9769, 0.3784], ["O", "2i", 0.1485, 0.7547, 0.9438], ["O", "2i", 0.2988, 0.111, 0.5576], ["O", "2i", 0.4931, 0.5677, 0.8932], ["O", "2i", 0.4543, 0.0959, 0.121], ["N", "2i", 0.2436, 0.2063, 0.9195], ["S", "2i", 0.3633, 0.7299, 0.8769]], "relaxed_in": "r²SCAN+rVV10", "starting_structure": "a measured one from the Crystallography Open Database"}, "values": {"sites": {"C1": {"Vzz_1e21_V_per_m2": 3.18, "asymmetry": 0.2}, "C2": {"Vzz_1e21_V_per_m2": 2.83, "asymmetry": 0.36}, "C3": {"Vzz_1e21_V_per_m2": 3.55, "asymmetry": 0.38}, "C4": {"Vzz_1e21_V_per_m2": 2.88, "asymmetry": 0.08}, "C5": {"Vzz_1e21_V_per_m2": 4.06, "asymmetry": 0.79}, "C6": {"Vzz_1e21_V_per_m2": -2.11, "asymmetry": 0.71}, "C7": {"Vzz_1e21_V_per_m2": 0.86, "asymmetry": 0.84}, "C8": {"Vzz_1e21_V_per_m2": 3.01, "asymmetry": 0.09}, "C9": {"Vzz_1e21_V_per_m2": 3.13, "asymmetry": 0.16}, "H1": {"Vzz_1e21_V_per_m2": 2.66, "asymmetry": 0.06, "isotope": "2H", "quadrupole_coupling_size_MHz": 0.184, "highest_NQR_line_MHz": 0.141}, "H2": {"Vzz_1e21_V_per_m2": 2.74, "asymmetry": 0.06, "isotope": "2H", "quadrupole_coupling_size_MHz": 0.189, "highest_NQR_line_MHz": 0.145}, "H3": {"Vzz_1e21_V_per_m2": 2.8, "asymmetry": 0.03, "isotope": "2H", "quadrupole_coupling_size_MHz": 0.194, "highest_NQR_line_MHz": 0.147}, "H4": {"Vzz_1e21_V_per_m2": 2.72, "asymmetry": 0.05, "isotope": "2H", "quadrupole_coupling_size_MHz": 0.188, "highest_NQR_line_MHz": 0.143}, "H5": {"Vzz_1e21_V_per_m2": 2.35, "asymmetry": 0.16, "isotope": "2H", "quadrupole_coupling_size_MHz": 0.163, "highest_NQR_line_MHz": 0.129}, "H6": {"Vzz_1e21_V_per_m2": 2.89, "asymmetry": 0.08, "isotope": "2H", "quadrupole_coupling_size_MHz": 0.2, "highest_NQR_line_MHz": 0.154}, "H7": {"Vzz_1e21_V_per_m2": 2.58, "asymmetry": 0.02, "isotope": "2H", "quadrupole_coupling_size_MHz": 0.178, "highest_NQR_line_MHz": 0.134}, "H8": {"Vzz_1e21_V_per_m2": 2.71, "asymmetry": 0.03, "isotope": "2H", "quadrupole_coupling_size_MHz": 0.187, "highest_NQR_line_MHz": 0.142}, "H9": {"Vzz_1e21_V_per_m2": 2.68, "asymmetry": 0.05, "isotope": "2H", "quadrupole_coupling_size_MHz": 0.185, "highest_NQR_line_MHz": 0.141}, "H10": {"Vzz_1e21_V_per_m2": 2.64, "asymmetry": 0.04, "isotope": "2H", "quadrupole_coupling_size_MHz": 0.183, "highest_NQR_line_MHz": 0.139}, "H11": {"Vzz_1e21_V_per_m2": 2.85, "asymmetry": 0.08, "isotope": "2H", "quadrupole_coupling_size_MHz": 0.197, "highest_NQR_line_MHz": 0.152}, "H12": {"Vzz_1e21_V_per_m2": 2.79, "asymmetry": 0.05, "isotope": "2H", "quadrupole_coupling_size_MHz": 0.193, "highest_NQR_line_MHz": 0.147}, "O1": {"Vzz_1e21_V_per_m2": -13.1, "asymmetry": 0.3, "isotope": "17O", "quadrupole_coupling_size_MHz": 8.12, "highest_NQR_line_MHz": 2.39}, "O2": {"Vzz_1e21_V_per_m2": 12.4, "asymmetry": 0.12, "isotope": "17O", "quadrupole_coupling_size_MHz": 7.67, "highest_NQR_line_MHz": 2.3}, "O3": {"Vzz_1e21_V_per_m2": 12.6, "asymmetry": 0.2, "isotope": "17O", "quadrupole_coupling_size_MHz": 7.8, "highest_NQR_line_MHz": 2.32}, "O4": {"Vzz_1e21_V_per_m2": 12.2, "asymmetry": 0.11, "isotope": "17O", "quadrupole_coupling_size_MHz": 7.57, "highest_NQR_line_MHz": 2.27}, "O5": {"Vzz_1e21_V_per_m2": 12.0, "asymmetry": 0.08, "isotope": "17O", "quadrupole_coupling_size_MHz": 7.44, "highest_NQR_line_MHz": 2.23}, "N": {"Vzz_1e21_V_per_m2": 2.5, "asymmetry": 0.12, "Vzz_axis": "towards a neighbouring C", "isotope": "14N", "quadrupole_coupling_size_MHz": 1.24, "highest_NQR_line_MHz": 0.964}, "S": {"Vzz_1e21_V_per_m2": -0.67, "asymmetry": 0.62, "isotope": "33S", "quadrupole_coupling_size_MHz": 1.13, "highest_NQR_line_MHz": 0.6}}}, "ground_state": {"method": "r²SCAN+rVV10", "program": "dft", "energy_above_hull_meV_per_atom": 150, "magnetic_order": "none"}, "notes_on_the_results": {"notes": ["By Löwdin's projections, N's p orbital along the axis of Vzz holds 1.26 electrons, and the two across it 1.42 each on average. These counts move charge from anions to cations, so they compare only between sites with like neighbours, and to about 0.03 electron. In our tests an imbalance of under 0.2 electron followed the gradient poorly.", "Where the asymmetry is near 1, Vzz's sign and axis say little.", "The remaining notes are on the crystal's structure and ground state.", "Its volume ends 6% smaller than in the measured structure from which it began. The calculation leaves out thermal and zero-point expansion."]}, "run_times": {"this_property": ["r²SCAN+rVV10 single point with electric field gradients (56 atoms, 80 k-points): 19 s on 16 vCPUs (AMD EPYC).", "r²SCAN+rVV10 single point (56 atoms, 80 k-points): 35 s on 16 vCPUs (AMD EPYC).", "Together these used 14 vCPU-minutes."]}}